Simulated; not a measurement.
{"formula": "NbMnCo2", "space_group": "P4/mmm", "property": "magnetocrystalline anisotropy and orbital moments", "method": {"name": "r²SCAN with spin–orbit coupling, in the projected form, by second variation, summed by tetrahedra, without the spins' canting", "program": "dft", "known_error": "On 20 ferromagnetic metals in our tests, given their measured structures and orders, it had the measured easy direction for 16 and the anisotropy constant within a factor of two for 10, but another order can reverse its sign. r²SCAN has no unique form for spins that can tilt. On 60 random magnets with small cells, in the DFT code but with smearing, older PAW data and coarser k-meshes, the spin–orbit part in its multicollinear form, which we trust less, differed from the projected form's by a median of 21%, and had the other sign for 6."}, "notes": ["These values belong to the calculated collinear order, which may well not be the real one, and another order would have others.", "The anisotropy field is 2K/M, the magnetic hardness is √(K/μ₀M²), and the bound on the energy product is for a coercivity as large as that field.", "The anisotropy is for 0 K, and includes the dipolar energy. We haven't tested the orbital moments against measurements.", "The remaining notes are on the crystal's structure and ground state.", "r²SCAN puts the magnetic metals Cr, Fe and Co too low in energy beside many of their compounds, so one that has been made can seem unstable, most of all where that element is among its competing phases.", "r²SCAN can give a metal moments that are too large, or that the real one lacks, and can choose the wrong order."], "caution": "Some of these results are doubtful; see the notes after them.", "values": {"anisotropy_constant_MJ_per_m3": 0.25, "anisotropy_energy_meV_per_magnetic_atom": 0.027, "easy_axis": "c", "direction_is_clear_of_the_k_point_error": true, "anisotropy_field_T": 0.48, "magnetic_hardness_parameter": 0.43, "bound_on_the_energy_product_kJ_per_m3": 310, "spin_magnetisation_T": 1.29, "orbital_moments_μB": {"spins along c": {"Mn": 0.011, "Co": 0.047}, "spins along a": {"Mn": 0.013, "Co": 0.048}}}, "structure": {"cell": {"a": 4.218, "c": 2.985}, "sites": [["Nb", "1a", 0, 0, 0], ["Mn", "1c", 0.5, 0.5, 0], ["Co", "2e", 0, 0.5, 0.5]], "relaxed_in": "r²SCAN", "starting_structure": "a calculated one from the Alexandria database"}, "ground_state": {"method": "r²SCAN", "program": "dft", "energy_above_hull_meV_per_atom": 64, "magnetic_order": "ferromagnetic"}, "notes_on_the_results": {"notes": ["Spin–orbit coupling is added to the collinear state by second variation. In r²SCAN the spin moments within atomic spheres are Nb −0.19, Mn 3.52, Co 1.45 μB. The magnetic atoms are taken to be those of Mn and Co.", "The easy axis is c. Spins at right angles to it, along a, cost 0.0271 meV per magnetic atom more, so K = 0.246 MJ/m³, to within about 0.038 from the k-points and how they are summed.", "In meV per magnetic atom, the energy along a less that along c is made of +0.0054 from spin–orbit coupling in second variation with smearing, +0.0009 from removing the smearing and +0.0208 from the dipolar fields between the atoms (without a sample's shape). Half the change in each element's spin–orbit energy is Nb −0.0215, Mn +0.0051, Co +0.0196. That splits what two elements cause together equally between them, and would add up to the first part if second order were exact.", "Orbital moments are means over a site's atoms, projected on orthogonalised (Löwdin) atomic orbitals, in second variation, and positive where parallel to the atom's spin.", "The elements' parts nearly cancel, so second variation may be far off a self-consistent result.", "The dipolar part is summed over the spin density of the run without spin–orbit coupling. It leaves out each atom's field on itself, taking an atom to be all the points that lie nearest to it. With touching spheres as the atoms, it would be +0.0209 meV per magnetic atom, in place of +0.0208.", "In its projected form, r²SCAN sees the spin density only along the direction that is being tested, so a tilt of the spins away from that direction has no exchange field. Symmetry lets the spins cant when they lie along some of these directions. The projected form leaves out the energy of that canting, which can exceed the whole anisotropy, and reverse its sign.", "The finest k-mesh has 5,488 points. The directions' energies are summed on it by tetrahedra, which have no smearing but converge more slowly with the k-mesh. The density, the spin and orbital moments and the elements' shares have a Gaussian smearing of 0.1 eV. The PAW data and the cutoff, of 561 eV, are the defaults of the DFT code.", "The remaining notes are on the crystal's structure and ground state.", "The crystal's relaxation moved far from the starting structure.", "The crystal lies 64 meV per atom above another structure of this formula, one from our own calculations in space group Fm-3m."]}, "run_times": {"this_property": ["r²SCAN single point (4 atoms, 686 k-points, spin-polarised): 13 s on 4 vCPUs (Intel Xeon).", "NumPy and SciPy, dipolar sum over the spin density: 2 s on 4 vCPUs (Intel Xeon).", "r²SCAN single point with force-theorem magnetic anisotropy, continued from the converged state (4 atoms, 686 k-points, 5,488-point k-mesh for the non-self-consistent bands, spin-polarised): 82 s on 4 vCPUs (Intel Xeon).", "Together these used 6.5 vCPU-minutes."]}}